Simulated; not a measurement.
{"formula": "FeS2", "space_group": "Pa-3", "property": "the electronic permittivity and Born charges in a chosen functional, on the same structure", "method": {"name": "the electrons' response, starting from the crystal as relaxed in r²SCAN", "program": "our DFT code", "settings": {"functional": "hse06"}, "run_in": "HSE06", "as_run": ["Our DFT code calculated the response to a field by perturbation theory in HSE06, on the structure from r²SCAN."], "by_quantity": ["birefringence: HSE06, on the structure from r²SCAN, of the electrons alone, at long wavelengths; in size", "electronic permittivity: HSE06, on the structure from r²SCAN", "refractive index: HSE06, on the structure from r²SCAN, of the electrons alone, at long wavelengths"], "in_general": "Perturbation theory in the chosen functional, with no U, gives the electrons' response to a uniform field, with local fields and exchange and correlation. The structure and magnetic order stay the ground state's, so a difference between functionals is the electrons' alone. Against about 20 crystals' measurements, the mean permittivity in PBEsol was typically 10% high, in r²SCAN 4% high and in HSE06 2% off, more at narrow gaps. Our DFT code, or in a repeat VASP, gives the permittivity and the Born charges, and our own scripts impose the crystal's symmetry and the charges' sum rule, and take square roots for the indices."}, "notes": ["Our DFT code calculated the response to a field by perturbation theory in HSE06, on the structure from r²SCAN."], "structure": {"cell": {"a": 5.403}, "sites": [["Fe", "4a", 0, 0, 0], ["S", "8c", 0.385, 0.385, 0.385]], "relaxed_in": "r²SCAN", "starting_structure": "a measured one from the Crystallography Open Database"}, "values": {"electronic_permittivity_in_HSE06": 9.97, "refractive_index_in_HSE06": 3.158, "birefringence_in_HSE06": 0}, "notes_on_the_results": {"notes": ["Electronic permittivity ε∞, with the ions held: 9.97. Well below the gap and above the vibrations, the mean gives a refractive index of 3.158.", "Born charges in e, as means over directions: Fe −1.97 (principal values −2.39, −1.77 and −1.77), S +0.99 (principal values +0.78, +0.78 and +1.39)."]}, "run_times": {"this_calculation": ["Our DFT code, HSE06 single point (12 atoms, 54 k-points): 15 s on 16 vCPUs (Intel Xeon).", "Our DFT code, HSE06 DFPT permittivity and Born charges with their ground state (12 atoms, 54 k-points): 66 s on 16 vCPUs (Intel Xeon).", "Together these used 22 vCPU-minutes."]}}